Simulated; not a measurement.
{"material": "BiI₃ on BiClTe", "family": "stacked monolayers of unlike semiconductors", "design": {"first": "BiClTe", "second": "BiI3"}, "what": "The band offsets of one monolayer on another. The barrier for an electron is the second sheet's conduction edge less the first's, and for a hole the first's valence edge less the second's. Where a sheet's two faces are of different elements, the one named last faces the other sheet. A polar sheet's free structure may be given either way up. No sheet's stability was tested. Structures are Cartesian, in Å.", "method": "The programs are VASP 6.6.1 (our patched build r9) and our DFT code, both without spin polarisation. Each free sheet is relaxed in r²SCAN+rVV10 in VASP, within its structure type, after a rough relaxation in PBEsol. Its band edges against the vacuum are from HSE06 in VASP, plus a shift by spin–orbit coupling. Its r²SCAN edges, which are given for comparison, are also VASP's, without the coupling. For BiClTe, the spin–orbit shift is the difference between HSE06's bands with and without the coupling, in our DFT code. That sheet's bands are then interpolated onto a finer k-mesh, with the help of r²SCAN's bands with the coupling, also from our DFT code. The rise in the vacuum level across BiClTe is from HSE06 in VASP, plus what the coupling adds to it in our DFT code's HSE06. For BiI₃, the spin–orbit shift is the difference between HSE06's bands with and without the coupling, in our DFT code. A slightly strained common cell gives the spacing, the binding and the dipole that joining makes, which is added to the offsets. The stack is relaxed in r²SCAN+rVV10 in VASP, with no dipole correction, and then in our DFT code, with a dipole correction, to forces of 0.03 eV/Å. Its binding and dipole are from single points in r²SCAN+rVV10 in our DFT code, with a dipole correction and without spin–orbit coupling. The common cell stands for a twisted or incommensurate stack, on which the spacing and binding depend. The sheets' mixing of states and screening of each other are left out, as are excitons, and an alloy is one ordered cell. The check against measurements used only VASP, with spin–orbit shifts from r²SCAN, so the steps in our DFT code are untested against measurement.", "check_against_measurements": {"summary": "No barrier for electrons was scored against a measurement in this family. Five between dichalcogenides of Mo, W or Pt were missed by 0.07 eV on average (Baranowski 2017, Li 2021, Catanzaro 2023, Zhao 2024, Zhang 2025). The one that was found for another sheet, from MoS₂ into BN, is converted from two measurements for holes that disagree (Xing 2020, Huberich 2026), and the calculation is 1.3 eV under their mean. The barrier for holes failed its check, mostly through doubtful measurements that it missed by up to 2.8 eV, as from WSe₂ into SnS₂ (Zribi 2019). It was 0.4 to 0.5 eV too small into BN from three dichalcogenides (Ulstrup 2019, Sushko 2020, Magorrian 2022), and 0.4 too large from MoSe₂ into PbI₂ (Xiao 2020). From WS₂ into GaS it is 0.97 eV, against 0.58 for stoichiometric GaS and 0.92 for a sulphur-poor film (Lu 2021). The least change below is a guess from those misses. No binding energy was checked.", "properties": {"barrier for electrons": {"bar": "unchecked", "least_change_taken_as_resolved": "0.6 eV"}}, "failed": {"barrier for holes": "an error in a change of 1.12 eV, against a bar of 0.35 and 1.07 for predicting no change, mostly through three doubtful measurements among nine"}}, "caution": "Some of these results are doubtful; see the notes after them.", "first": {"name": "BiClTe", "formula": "BiTeCl", "structure_type": "octahedra, like CdI₂", "edges_against_the_facing_vacuum_eV": {"r2SCAN": {"valence": -6.131, "conduction": -3.958}, "HSE06": {"valence": -6.347, "conduction": -3.876}, "HSE06_with_spin_orbit_shift": {"valence": -5.883, "conduction": -4.546}}, "edges_in_this_cell's_zone": ["Γ", "Γ"], "gap_eV": 1.337, "least_direct_gap_eV": 1.337, "vacuum_rise_from_far_to_facing_side_eV": -1.3, "before_relaxing": {"symbols": ["Cl", "Bi", "Te"], "cell": [[3.7752, 0.0, 0.0], [-1.8876, 3.269419, 0.0], [0.0, 0.0, 17.550974]], "positions": [[0.0, 2.179613, 7.0], [0.0, 0.0, 8.489593], [1.8876, 1.089806, 10.550974]]}, "relaxed": {"symbols": ["Cl", "Bi", "Te"], "cell": [[4.247868, 0.0, 0.0], [-2.123934, 3.678762, 0.0], [0.0, 0.0, 17.38931]], "positions": [[-0.0, 2.452508, 7.0], [-0.0, 0.0, 8.623537], [2.123934, 1.226254, 10.38931]]}}, "second": {"name": "BiI3", "formula": "BiI3", "structure_type": "a honeycomb of octahedra, like BiI₃", "edges_against_the_facing_vacuum_eV": {"r2SCAN": {"valence": -6.757, "conduction": -3.831}, "HSE06": {"valence": -7.041, "conduction": -3.775}, "HSE06_with_spin_orbit_shift": {"valence": -6.775, "conduction": -4.74}}, "edges_in_this_cell's_zone": ["0.28 Å⁻¹ from Γ", "Γ"], "gap_eV": 2.035, "least_direct_gap_eV": 2.181, "vacuum_rise_from_far_to_facing_side_eV": -0.0, "before_relaxing": {"symbols": ["I", "I", "I", "Bi", "I", "I", "Bi", "I"], "cell": [[7.455266, 0.0, 0.0], [-3.727633, 6.45645, 0.0], [0.0, 0.0, 17.396724]], "positions": [[1.242544, 2.15215, 7.0], [2.485089, 0.0, 10.396724], [4.970178, -0.0, 7.0], [0.0, 4.3043, 8.698362], [2.485089, 4.3043, 10.396724], [-2.485089, 4.3043, 7.0], [3.727633, 2.15215, 8.698362], [-1.242544, 2.15215, 10.396724]]}, "relaxed": {"symbols": ["I", "I", "I", "Bi", "I", "I", "Bi", "I"], "cell": [[7.569155, 0.0, 0.0], [-3.784578, 6.555081, 0.0], [0.0, 0.0, 17.616638]], "positions": [[1.27976, 2.216609, 7.0], [2.559519, 0.0, 10.616638], [5.009636, 0.0, 7.0], [0.0, 4.370054, 8.808319], [2.504818, 4.338472, 10.616638], [-2.504818, 4.338472, 7.0], [3.784578, 2.185027, 8.808319], [-1.27976, 2.216609, 10.616638]]}}, "alignment": "type II, with electrons in BiI₃ and holes in BiClTe, 1.12 eV apart", "barriers_from_first_into_second_eV": {"electron": -0.216, "hole": 0.914}, "stack": {"principal_strains": [[-0.0058, -0.0058], [0.0059, 0.0059]], "spacing_A": 3.664, "rigid_binding_meV_per_A2": 10.3, "rise_of_second_sheet_by_the_dipole_eV": -0.022, "before_relaxing": {"symbols": ["Cl", "Bi", "Te", "Cl", "Bi", "Te", "Cl", "Bi", "Te", "Cl", "Bi", "Te", "Cl", "Bi", "Te", "Cl", "Bi", "Te", "Cl", "Bi", "Te", "Cl", "Bi", "Te", "Cl", "Bi", "Te", "Cl", "Bi", "Te", "Cl", "Bi", "Te", "Cl", "Bi", "Te", "Cl", "Bi", "Te", "I", "I", "I", "Bi", "I", "I", "Bi", "I", "I", "I", "I", "Bi", "I", "I", "Bi", "I", "I", "I", "I", "Bi", "I", "I", "Bi", "I", "I", "I", "I", "Bi", "I", "I", "Bi", "I"], "cell": [[15.227368, 0.0, 0.0], [-7.613685, 13.187287, 0.0], [0.0, 0.0, 24.632948]], "positions": [[-1.757005, 10.482202, 7.0], [-3.514009, 12.17288, 8.623537], [-4.099677, 9.805931, 10.38931], [2.342671, 9.467796, 7.0], [0.585667, 11.158473, 8.623537], [-1e-06, 8.791525, 10.38931], [6.442347, 8.453389, 7.0], [4.685343, 10.144067, 8.623537], [4.099675, 7.777118, 10.38931], [10.542023, 7.438982, 7.0], [8.785019, 9.12966, 8.623537], [8.199352, 6.762711, 10.38931], [-0.585668, 6.424576, 7.0], [-2.342673, 8.115253, 8.623537], [-2.92834, 5.748304, 10.38931], [3.514008, 5.410169, 7.0], [1.757004, 7.100847, 8.623537], [1.171336, 4.733898, 10.38931], [7.613684, 4.395762, 7.0], [5.85668, 6.08644, 8.623537], [5.271012, 3.719491, 10.38931], [11.71336, 3.381356, 7.0], [9.956356, 5.072033, 8.623537], [9.370688, 2.705084, 10.38931], [0.585668, 2.366949, 7.0], [-1.171336, 4.057627, 8.623537], [13.470364, 1.690678, 10.38931], [4.685344, 1.352542, 7.0], [2.92834, 3.04322, 8.623537], [2.342672, 0.676271, 10.38931], [8.78502, 0.338136, 7.0], [7.028016, 2.028813, 8.623537], [-1.171337, 12.849151, 10.38931], [5.271011, 12.511016, 7.0], [11.127692, 1.014407, 8.623537], [2.928339, 11.834745, 10.38931], [-5.856681, 11.496609, 7.0], [0.0, 0.0, 8.623537], [7.028015, 10.820338, 10.38931], [-2.209554, 4.533994, 17.632948], [10.443237, 4.533995, 14.01631], [9.210972, 2.399649, 17.632948], [0.31, 4.565762, 15.824629], [-0.977289, 2.399648, 14.01631], [1.542265, 6.763643, 17.632948], [11.730525, 2.367881, 15.824629], [-0.922265, 6.763643, 14.01631], [5.40413, 4.533994, 17.632948], [2.829553, 4.533995, 14.01631], [1.597288, 2.399649, 17.632948], [7.923684, 4.565762, 15.824629], [6.636395, 2.399648, 14.01631], [9.155949, 6.763643, 17.632948], [4.116842, 2.367881, 15.824629], [6.691419, 6.763643, 14.01631], [-6.016396, 11.127637, 17.632948], [6.636395, 11.127638, 14.01631], [5.40413, 8.993292, 17.632948], [-3.496843, 11.159405, 15.824629], [-4.784131, 8.993292, 14.01631], [5.349107, 0.17, 17.632948], [7.923683, 8.961524, 15.824629], [2.884577, 0.17, 14.01631], [1.597287, 11.127637, 17.632948], [-0.977289, 11.127638, 14.01631], [-2.209554, 8.993292, 17.632948], [4.116841, 11.159405, 15.824629], [2.829553, 8.993292, 14.01631], [12.962791, 0.17, 17.632948], [0.309999, 8.961524, 15.824629], [10.498261, 0.17, 14.01631]]}, "relaxed": {"symbols": ["Cl", "Bi", "Te", "Cl", "Bi", "Te", "Cl", "Bi", "Te", "Cl", "Bi", "Te", "Cl", "Bi", "Te", "Cl", "Bi", "Te", "Cl", "Bi", "Te", "Cl", "Bi", "Te", "Cl", "Bi", "Te", "Cl", "Bi", "Te", "Cl", "Bi", "Te", "Cl", "Bi", "Te", "Cl", "Bi", "Te", "I", "I", "I", "Bi", "I", "I", "Bi", "I", "I", "I", "I", "Bi", "I", "I", "Bi", "I", "I", "I", "I", "Bi", "I", "I", "Bi", "I", "I", "I", "I", "Bi", "I", "I", "Bi", "I"], "cell": [[15.227368, 0.0, 0.0], [-7.613685, 13.187287, 0.0], [0.0, 0.0, 24.78538]], "positions": [[-1.676752, 10.503538, 7.089508], [-3.43602, 12.255126, 8.650995], [-4.045406, 9.92378, 10.452447], [2.347157, 9.532118, 7.085283], [0.631724, 11.219961, 8.747543], [0.073325, 8.868795, 10.556172], [6.526721, 8.489442, 7.039943], [4.745789, 10.196032, 8.64058], [4.206174, 7.867303, 10.497292], [10.68763, 7.446308, 7.082998], [8.888725, 9.180545, 8.631986], [8.295896, 6.868711, 10.487429], [-0.494414, 6.531945, 7.101108], [-2.258861, 8.177644, 8.763922], [-2.858181, 5.791332, 10.527895], [3.592312, 5.563815, 7.080524], [1.82243, 7.187761, 8.760076], [1.212073, 4.782596, 10.476816], [7.698012, 4.465349, 7.098335], [5.941725, 6.162697, 8.725226], [5.305428, 3.804022, 10.49584], [11.754636, 3.456535, 7.06022], [10.03086, 5.126454, 8.744519], [9.443617, 2.734528, 10.501157], [0.648595, 2.533785, 6.999614], [-1.11766, 4.142164, 8.679713], [13.541316, 1.700132, 10.356955], [4.76509, 1.465563, 7.052129], [2.993437, 3.160558, 8.655497], [2.349151, 0.762397, 10.349052], [8.767217, 0.380356, 7.07527], [7.08191, 2.108002, 8.732832], [-1.141222, 12.936857, 10.503012], [5.259268, 12.548327, 6.984554], [11.155236, 1.066395, 8.646531], [3.028986, 11.885762, 10.448204], [-5.725744, 11.534492, 6.983477], [0.060938, 0.076856, 8.518452], [7.130643, 10.92564, 10.331311], [-2.175215, 4.49699, 17.729958], [10.387785, 4.548039, 14.150099], [9.195229, 2.391156, 17.740271], [0.328176, 4.489758, 15.921634], [-0.998953, 2.36219, 14.14747], [1.555585, 6.727322, 17.668465], [11.693646, 2.370589, 15.934642], [-0.86202, 6.640965, 14.043221], [5.363006, 4.334894, 17.750272], [2.84419, 4.348952, 14.105999], [1.583111, 2.309337, 17.722382], [7.839251, 4.477398, 15.909202], [6.630403, 2.242938, 14.140856], [8.957971, 6.673691, 17.776013], [4.090435, 2.198812, 15.926846], [6.48454, 6.664575, 14.186829], [-6.117251, 10.977896, 17.765152], [6.506894, 11.068133, 14.189432], [5.220441, 8.988161, 17.75993], [-3.616772, 10.979827, 15.944493], [-4.993451, 8.841772, 14.161141], [5.254969, -0.029337, 17.733037], [7.74725, 8.863055, 15.974767], [2.824713, -0.000731, 14.149651], [1.425577, 11.094918, 17.675417], [-1.172621, 10.931216, 14.049284], [-2.280538, 8.808352, 17.689922], [3.982376, 11.154347, 15.940995], [2.706568, 9.063746, 14.045758], [12.841763, 0.147693, 17.743393], [0.229763, 8.876417, 15.880611], [10.462965, 0.213761, 14.118495]]}}, "notes_on_the_results": {"warnings": ["One barrier is too near zero for this method to settle the type of alignment."]}, "run_times": ["HSE06 bands of a free sheet in our DFT code, on 12×12 k-points (3 atoms): 20 s on 16 vCPUs (Intel Xeon).", "HSE06 bands of a free sheet with spin–orbit coupling in our DFT code, on 12×12 k-points (3 atoms): 348 s on 16 vCPUs (Intel Xeon).", "r²SCAN bands of a free sheet with spin–orbit coupling in our DFT code, on 24×24 k-points (3 atoms): 67 s on 16 vCPUs (AMD EPYC).", "HSE06 bands of a free sheet in our DFT code, on 6×6 k-points (8 atoms): 24 s on 16 vCPUs (AMD EPYC).", "HSE06 bands of a free sheet with spin–orbit coupling in our DFT code, on 6×6 k-points (8 atoms): 1,705 s on 16 vCPUs (AMD EPYC).", "relaxation in r²SCAN+rVV10, in our DFT code (71 atoms): 104 s on 16 vCPUs (AMD EPYC).", "single point in r²SCAN+rVV10, in our DFT code, 3 runs (32 to 71 atoms): 34 to 60 s each on 16 vCPUs (AMD EPYC, Intel Xeon)."]}